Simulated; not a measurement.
{"formula": "Cr2SnGeO8", "space_group": "C2/m", "property": "Bader charges", "method": {"name": "r²SCAN+U (U = 1 eV on Cr), with Bader's analysis of the density", "program": "our DFT code", "known_error": "In our tests on over 100 crystals, our DFT code's and VASP's mean charges of an element differed by 0.01 e in the median, and by about 0.3 e at most, in perchlorates, where our DFT code's match a calculation with all the electrons."}, "notes": ["Sites are numbered by element in the order of the structure's list, and are given only where an element's atoms differ by 0.05 e or more.", "A Bader charge is not an oxidation state: in a salt it's usually smaller, and in an alloy it also counts how the atoms share the space.", "Our own script averages the atoms' charges, and gives any maximum of the density on a bond between two like atoms of a non-metal or metalloid to those atoms.", "The values leave out spin–orbit coupling.", "The remaining notes are on the crystal's structure and ground state.", "r²SCAN+U can choose the wrong magnetic order, or give one to a crystal that really has none.", "With a U, an order of the d orbitals can distort a crystal far more than it really does."], "values": {"mean_charges_e": {"Cr": 2.11, "Sn": 2.63, "Ge": 2.57, "O": -1.18}, "charges_of_unlike_sites_e": {"O1": -1.09, "O2": -1.15, "O3": -1.23}, "mean_basin_volumes_Å3": {"Cr": 6.9, "Sn": 9.5, "Ge": 6.1, "O": 11.5}}, "structure": {"cell": {"a": 6.426, "b": 6.365, "c": 5.957, "beta": 91.42}, "sites": [["Cr", "4i", 0.4983, 0, 0.7432], ["Sn", "2a", 0, 0, 0], ["Ge", "2c", 0, 0, 0.5], ["O", "4i", 0.3057, 0, 0.5053], ["O", "4i", 0.3175, 0, 0.0054], ["O", "8j", 0.0008, 0.1981, 0.7323]], "relaxed_in": "r²SCAN+U (U = 1 eV on Cr)", "starting_structure": "a calculated one from the Alexandria database"}, "ground_state": {"method": "r²SCAN+U", "program": "our DFT code", "energy_above_hull_meV_per_atom": 65, "magnetic_order": "ferromagnetic"}, "notes_on_the_results": {"notes": ["The remaining notes are on the crystal's structure and ground state.", "The crystal's relaxation began in space group Cmmm with 12 atoms in the primitive cell, and didn't keep that symmetry.", "The gap depends on the magnetic order: on the k-points of the final runs in r²SCAN+U, an order with opposed spins at +4.6 meV per Cr has a gap about 0.3 eV wider than the given order's.", "In our tests on oxides of tetravalent or pentavalent Cr, so narrow a gap in r²SCAN with a U was typically a quarter of HSE06's. So it may be several times too narrow, though the only one that we could set against measurement was too wide."]}, "run_times": {"this_property": ["Our DFT code, r²SCAN+U single point with Bader charges (12 atoms, 384 k-points, spin-polarised): 31 s on 16 vCPUs (AMD EPYC)."]}}